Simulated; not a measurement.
{"formula": "Sr2Ta2O5N", "space_group": "P4/mmm", "property": "Bader charges", "method": {"name": "r²SCAN, with Bader's analysis of the density", "program": "our DFT code", "known_error": "In our tests on over 100 crystals, our DFT code's and VASP's mean charges of an element differed by 0.01 e in the median, and by about 0.3 e at most, in perchlorates, where our DFT code's match a calculation with all the electrons."}, "notes": ["A Bader charge is not an oxidation state: in a salt it's usually smaller, and in an alloy it also counts how the atoms share the space.", "Our own script averages the atoms' charges, and gives any maximum of the density on a bond between two like atoms of a non-metal or metalloid to those atoms.", "Electrons between the atoms, as in an electride, count as an atom's unless the density has a maximum there.", "The values leave out spin–orbit coupling."], "structure": {"cell": {"a": 4.016, "c": 8.12}, "sites": [["Sr", "1a", 0, 0, 0], ["Sr", "1b", 0, 0, 0.5], ["Ta", "2h", 0.5, 0.5, 0.2555], ["O", "1c", 0.5, 0.5, 0], ["O", "4i", 0, 0.5, 0.2429], ["N", "1d", 0.5, 0.5, 0.5]], "relaxed_in": "r²SCAN", "starting_structure": "a calculated one from the Open Quantum Materials Database"}, "values": {"mean_charges_e": {"Sr": 1.61, "Ta": 2.73, "O": -1.39, "N": -1.73}, "mean_basin_volumes_Å3": {"Sr": 16.3, "Ta": 9.5, "O": 12.9, "N": 14.7}}, "ground_state": {"method": "r²SCAN", "program": "our DFT code", "energy_above_hull_meV_per_atom": 27, "magnetic_order": "none"}, "run_times": {"this_property": ["Our DFT code, r²SCAN single point with Bader charges (10 atoms, 648 k-points): 19 s on 4 vCPUs (AMD EPYC)."]}}